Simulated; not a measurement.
{"formula": "AgC3N2H6S", "space_group": "P-1", "property": "lattice thermal conductivity", "of": {"temperature_K": 600}, "method": {"name": "the phonons' Boltzmann equation with three-phonon, four-phonon and isotope scattering, and wave-like tunnelling between branches, on forces from r²SCAN+rVV10", "program": "The DFT code, phono3py 4.13 and FourPhonon 1.3, with our own scripts for the force constants", "known_error": "In our tests near 300 K, some in PBEsol, crystals that were too anharmonic for this method or had imaginary modes came out at 0.3 to 4 times the measured value."}, "notes": ["Wavevectors q are in the reciprocal axes of the conventional cell.", "The remaining notes are on the crystal's structure and ground state.", "r²SCAN+rVV10 puts Cu's and Ag's filled d levels too high, so such a compound's gap is typically 0.6 to 1.1 eV too narrow, and can close."], "caution": "Some of these results are doubtful; see the notes after them.", "values": {"conductivity_W_per_m_K": null}, "structure": {"cell": {"a": 5.909, "b": 6.994, "c": 7.371, "alpha": 73.72, "beta": 70.31, "gamma": 81.85}, "sites": [["Ag", "2i", 0.0287, 0.1491, 0.1051], ["C", "2i", 0.3915, 0.7541, 0.1337], ["C", "2i", 0.4621, 0.0629, 0.4116], ["C", "2i", 0.4997, 0.7169, 0.6337], ["N", "2i", 0.2424, 0.6766, 0.6912], ["N", "2i", 0.3988, 0.2592, 0.9345], ["H", "2i", 0.1904, 0.7002, 0.5679], ["H", "2i", 0.2215, 0.5295, 0.7613], ["H", "2i", 0.2708, 0.0466, 0.4383], ["H", "2i", 0.3956, 0.3421, 0.4953], ["H", "2i", 0.4381, 0.9907, 0.7216], ["H", "2i", 0.4358, 0.3632, 0.242], ["S", "2i", 0.0977, 0.7668, 0.2354]], "relaxed_in": "r²SCAN+rVV10", "starting_structure": "a measured one from the Crystallography Open Database"}, "ground_state": {"method": "r²SCAN+rVV10", "program": "dft", "energy_above_hull_meV_per_atom": 168, "magnetic_order": "none"}, "notes_on_the_results": {"notes": ["The conductivity isn't settled, since at 600 K the calculated widths of its phonons are on average 64.0% of their frequencies, counting none as over 100%, and we trust this perturbation theory only up to 8%. Without four-phonon scattering, whose calculated rates are unsure once they are so high, the mean width would be 14.2%. The fitted force constants give no imaginary phonon.", "Much of the heat would pass by tunnelling between modes, which this method overestimates in a crystal of weakly bound layers, chains or molecules. The solution itself came to 3.38 W/(m K), as a mean over directions. That and the figures below may be far off, and count as no values. In our tests, crystals that were too anharmonic mostly came out at 0.4 to 0.9 times their measured conductivities, but CuI at 4 times. The force constants were fitted to the forces in 142 randomly displaced supercells, with Born charges found by perturbation theory with r²SCAN.", "By direction, the solution came to 3.79 W/(m K) along a, 2.27 along b and 3.96 along c, and its principal values are 2.25, 3.71 and 4.18. The lowest lies 6° from b. The lowest isn't settled, since much of it is tunnelling between modes, which this method overestimates across weakly bound layers or chains.", "The heat capacity is 2.50 MJ/(m³ K). In displacements as large as classical thermal motion's, the cubic forces are 23% of the harmonic ones. The strongest bonds set that figure, which says little of a loosely held atom. Over all the modes, most of which carry little heat, the phonons' widths are on average 64.0% of their frequencies, and would be 14.2% without four-phonon scattering. Four-phonon collisions make 60% of the scattering of those that carry the heat.", "Half of the heat is carried by phonons below 32 cm⁻¹, and nine tenths below 86, in a spectrum that reaches 3495 and whose widest gap runs from 2149 to 2976. Half is carried by free paths of over 0.89 nm, in modes that hold 0.34% of the heat capacity. Half is carried by phonons that are faster than 1.6 km/s, and half by those that live longer than 0.56 ps. These medians follow whichever modes still carry the heat, so more scattering can raise them.", "By frequency, in steps of 20 cm⁻¹ from zero, the shares of the heat are 30, 40, 15, 4, 3, 2 and 2%, with 5% above 140. By branch, counted from the lowest at each wavevector, the first 6 carry 24, 18, 5, 31, 6 and 1%, and the other 72 together 15%.", "These are the 8 modes with the largest shares of the heat on this mesh of 245 wavevectors, each with its number of equivalent wavevectors, its frequency, speed and lifetime, and their joint share: branch 1 at q = (1/7, 0, 1/5), ×2, 17 cm⁻¹, 2.7 km/s, 2.3 ps, 10.0%; branch 4 at q = (1/7, 0, 0), ×2, 35 cm⁻¹, 3.2 km/s, 1.1 ps, 6.7%; branch 2 at q = (1/7, 0, 1/5), ×2, 19 cm⁻¹, 1.8 km/s, 1.7 ps, 3.2%; branch 4 at q = (1/7, 1/7, 0), ×2, 36 cm⁻¹, 2.8 km/s, 0.78 ps, 3.1%; branch 2 at q = (1/7, 0, 0), ×2, 13 cm⁻¹, 1.7 km/s, 1.7 ps, 2.8%; branch 2 at q = (1/7, 1/7, 1/5), ×2, 20 cm⁻¹, 2.8 km/s, 0.56 ps, 2.7%; branch 1 at q = (0, 1/7, 0), ×2, 8 cm⁻¹, 1.2 km/s, 3.5 ps, 2.4%; branch 4 at q = (0, 1/7, 1/5), ×2, 30 cm⁻¹, 2.2 km/s, 0.70 ps, 2.1%. The modes nearest Γ also stand for the longer waves that the mesh misses, so their shares, and those of the lowest frequencies, depend on the mesh. The four-phonon rates are sampled at random, so the lifetime and share of a mode that is scattered mostly that way can be far off.", "It would be 3% higher without four-phonon scattering, the same with one isotope of each element, and the same by relaxation times, which treat every collision as resisting the flow. Tunnelling between modes gives 99% of it, or 3.3 W/(m K), which is left out of the shares of the heat above. In grains of 100 nm, whose walls scatter every phonon, it is 3.38 W/(m K), or 100% as much. That includes 3.3 W/(m K) of tunnelling, which was calculated again with the walls' scattering added to the modes' widths. Of the heat in those grains, tunnelling aside, half is carried below 32 cm⁻¹ and nine tenths below 88, and the lowest three branches carry 46%. Tunnelling isn't calculated again for the mean values without four-phonon scattering and with one isotope of each element, but is held at 3.3 W/(m K).", "By the fitted force constants, the lowest optical mode at Γ is 26 cm⁻¹, with 85% of its kinetic energy on Ag and 11% on S; and the lowest mode of the waves that double the cell, at q = (0, 1/2, 0), is 21 cm⁻¹, moving the atoms mostly along c, with 68% of its kinetic energy on Ag, 11% on S and 11% on C. Under 40 cm⁻¹ the fit can be off by tens of cm⁻¹, and can hide a weak instability. A mode can be low because its atoms are heavy, so these shares needn't show which atom is held most loosely.", "At 600 K its phonons are strongly damped. Heat then also shifts their frequencies, which is left out, and can change the value by a third or more. The widths and the four-phonon share may be too high, and the conductivity too low, since the crystal has stiff bonds, with phonons up to 3495 cm⁻¹, and where such bonds swing, as in a molecular ion, this method can overstate four-phonon scattering. Hydrogen's zero-point motion is large, and its effect on the force constants is left out. In our test, r²SCAN gave LiH 1.5 times its measured conductivity, and NaH 3 times a pressed pellet's.", "In its harmonic spectrum, by frozen waves, a mode at Γ or on the zone's boundary is too soft, beside the calculation's noise, to be sure of its frequency or that it's real.", "The remaining notes are on the crystal's structure and ground state.", "Its volume ends 6% smaller than in the measured structure from which it began. The calculation leaves out thermal and zero-point expansion."]}, "run_times": {"this_property": ["Drawing of randomly displaced supercells: 5 s on 4 vCPUs (AMD EPYC).", "r²SCAN+rVV10 single point, 146 runs: from 4 s (78 atoms, 4 k-points) to 33 s (130 atoms, 2×2×2 k-mesh) on 16 vCPUs, summing to 27 min.", "r²SCAN DFPT permittivity and Born charges with their ground state (26 atoms, 36 k-points, further k-points of its own for the field's response): 9 s on 16 vCPUs (AMD EPYC).", "phono3py and FourPhonon, phonon Boltzmann transport with three-phonon scattering and randomly sampled four-phonon processes, after a fit of force constants to given forces (26 atoms, 245 three-phonon q-points): 24 min on 16 vCPUs (Intel Xeon).", "Together these used 14 vCPU-hours."]}}